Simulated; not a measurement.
{"formula": "AuSb2O6", "space_group": "P4_2/mnm", "property": "Mössbauer parameters", "of": {"nucleus": "197Au"}, "method": {"name": "r²SCAN", "program": "dft", "known_error": "Those of linear gold(I) were 11 to 38% too small, and those of square-planar gold(III) up to 1.9 mm/s off, most of all where the measured one is near zero. These runs use the DFT code's usual PAW data, as the ground state did."}, "notes": ["The hyperfine field rests on the calculated magnetic order, leaves out its orbital and dipolar parts, which can be as large, and isn't given as a value. It has hardly been tested at this nucleus, and may be several times off.", "Spin–orbit coupling is left out, which can move the gradients at and beside Au and Sb. In our tests it moved some heavy elements' by next to nothing, and Bi's in Bi₂Se₃ by over half.", "The gradients are those of the magnetic state, whose order, uneven filling of the orbitals or slight distortion can give a site a gradient or an asymmetry that the structure's symmetry forbids.", "The line was fitted to shifts from −1.47 to +2.45 mm/s, so one outside that range may be further off.", "The remaining notes are on the crystal's structure and ground state.", "Without a U, r²SCAN can turn an insulating oxide or halide with moments into a metal.", "r²SCAN can give a metal moments that are too large, or that the real one lacks, and can choose the wrong order."], "values": {"sites": {"Au": {"isomer_shift_mm_per_s": null, "quadrupole_splitting_mm_per_s": 3.26, "Vzz_1e21_V_per_m2": 30.6, "asymmetry": 0.18, "Vzz_axis": "at right angles to c (towards a neighbouring O)", "contact_hyperfine_field_T": null}}}, "structure": {"cell": {"a": 4.761, "c": 9.802}, "sites": [["Au", "2a", 0, 0, 0], ["Sb", "4e", 0, 0, 0.3317], ["O", "4f", 0.3189, 0.3189, 0], ["O", "8j", 0.2917, 0.2917, 0.3137]], "relaxed_in": "r²SCAN", "starting_structure": "a calculated one from the Alexandria database"}, "ground_state": {"method": "r²SCAN", "program": "dft", "energy_above_hull_meV_per_atom": 109, "magnetic_order": "antiferromagnetic"}, "notes_on_the_results": {"notes": ["The parameters are for atoms at rest. Velocities are for the γ ray of 77.3 keV. The splitting has the sign of eQVzz, for the ground level's tabulated quadrupole moment Q of +547 mb (Stone, IAEA, INDC(NDS)-0833, 2021).", "At Au the isomer shift comes out as −5.25 mm/s.", "At Au the calculation gives a contact hyperfine field of size 65.2 T.", "By Löwdin's projections in the DFT code, Au's d orbitals hold 9.31 electrons, and dxy + dx²−y² − (dxz + dyz)/2 − dz² is +0.50, with z along the axis of Vzz. These counts move charge from anions to cations, so they compare only between sites with like neighbours, and to about 0.03 electron. A positive imbalance makes Vzz more positive, but uneven p orbitals, which aren't counted, often outweigh it.", "The isomer shift is against a source in Pt, from the density at the nucleus by a straight line that is fitted to the measured shifts of 12 sites. It misses those by nearly a fifth of their range, so the shift isn't given as a value.", "The remaining notes are on the crystal's structure and ground state.", "Another structure of this formula, one built by analogy with a form of CuSb₂O₆, in space group P2_1/c, lies 13 meV per atom below the crystal."]}, "run_times": {"this_property": ["r²SCAN single point with electric field gradients (36 atoms, 224 k-points, spin-polarised): 2.6 min on 16 vCPUs (Intel Xeon).", "r²SCAN single point with electric field gradients on a coarser k-mesh as a check (36 atoms, 108 k-points, spin-polarised): 78 s on 16 vCPUs (Intel Xeon).", "r²SCAN single point (36 atoms, 192 k-points, spin-polarised): 2.4 min on 16 vCPUs (Intel Xeon).", "Together these used 1.7 vCPU-hours."]}}